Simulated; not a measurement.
{"formula": "TlPu3Br8", "space_group": "R-3m", "property": "band gap", "method": {"name": "HSE06, without phonons or spin–orbit coupling", "program": "dft"}, "notes": ["HSE06 exaggerates a metal's splitting of the spins, and can make a half-metal of one that really has no such gap, or no moments.", "The calculation keeps the crystal's symmetry, so it could miss a gap that needs orbitals or charges to order, or atoms to pair.", "The remaining notes are on the crystal's structure and ground state.", "A partly filled 5f shell has several states in r²SCAN, and a calculation can end in one that is up to 0.1 eV per atom above the lowest, with another gap and another ranking of the magnetic orders. In our tests, r²SCAN's volumes for metals with moments on plutonium ran from 6% too small to 10% too large.", "The ground state's moments on plutonium are the spins alone, without the orbital moments that spin–orbit coupling brings. The real moments on plutonium, and their order, may be quite different, and in many such metals they vanish.", "DFT can miss strong correlation in the 5f bands of plutonium, so the real states at the Fermi level may be quite different.", "Without a U, r²SCAN+rVV10 can turn an insulating oxide or halide with moments into a metal.", "r²SCAN+rVV10 can give a metal moments that are too large, or that the real one lacks, and can choose the wrong order."], "caution": "Some of these results are doubtful; see the notes after them.", "values": {"band_gap_eV": 0.0, "gap_of_one_spin_eV": 5.01}, "structure": {"cell": {"a": 8.575, "c": 23.081}, "sites": [["Tl", "3a", 0, 0, 0], ["Pu", "9d", 0.5, 0, 0.5], ["Br", "6c", 0, 0, 0.2395], ["Br", "18h", 0.1631, 0.8369, 0.0956]], "relaxed_in": "r²SCAN+rVV10", "starting_structure": "a calculated one from the Alexandria database"}, "ground_state": {"method": "r²SCAN+rVV10", "program": "dft", "energy_above_hull_meV_per_atom": 101, "band_gap_eV": 0.0, "band_gap_with_spin_orbit_eV": 0.0, "magnetic_order": "ferromagnetic", "kind_of_order_is_decided_in_this_method": false}, "notes_on_the_results": {"notes": ["The bands touch, cross or nearly do, so any gap is under 0.05 eV.", "The band edges aren't followed once the gap has closed, so how far the bands overlap or have crossed is unknown.", "It is a half-metal in HSE06: the minority spin has a gap of 5.01 eV, with the Fermi level about 3.1 eV above the gap's lower edge.", "HSE06's state is the lower of two that were found with the d or f orbitals filled differently, by 4 meV per atom.", "In r²SCAN+rVV10 it is a half-metal too.", "The remaining notes are on the crystal's structure and ground state.", "The magnetic order is undecided, since the lowest states are too close to rank with confidence."], "on_the_method": {"known_error": "In our tests HSE06 and r²SCAN disagreed on which magnets are half-metals, as on Co₂MnSi and Co₂FeSi, and we have no test of one spin's gap against measurement."}}, "run_times": {"this_property": ["HSE06 single point with band energies (12 atoms, 50 k-points, bands at 4 k-points, spin-polarised): 18 min on 16 vCPUs (Intel Xeon).", "HSE06 single point with band energies, 2 runs (12 atoms, 50 k-points, spin-polarised): 57 min (bands at 18 k-points) and 65 min (bands at 4 k-points) on 32 vCPUs (Intel Xeon).", "PBEsol+U single point, 2 runs (12 atoms, 9 k-points, spin-polarised): 22 to 24 s each on 4 vCPUs (Intel Xeon).", "PBEsol+U search for the lowest filling of the orbitals (12 atoms, 9 k-points, spin-polarised, light settings): 3.9 min on 4 vCPUs (Intel Xeon).", "Together these used 70 vCPU-hours."]}}